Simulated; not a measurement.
{"property": "binding of a point defect to a dislocation", "host": "ZnS", "host_structure": "zinc-blende", "dislocation": "30° Shockley partial", "burgers_vector": "1/6⟨112⟩, 2.20 Å long", "line": "⟨110⟩", "glide_plane": "{111}", "core": "S core", "form": "glide set, unreconstructed", "defect": "Mg in place of Zn", "series": ["Substitutes for Zn, and its vacancy, at the 30° Shockley partial (S core) in ZnS, by defect", "Mg in place of Zn at the dislocations of ZnS, by dislocation"], "definition": "The defect's energy in the perfect crystal less that at its best place found at the core, each over the same cell without it, so that a positive value means attraction. The defect is defined by the atoms added and removed, and may take any shape. The main value has the Fermi level at the middle of each method's own gap, and on each side the charge that HSE06 makes stable there, among those found. The cores' own bands keep their filling.", "cell": "A periodic cell of 576 atoms, 15.2 Å long along the line, has two straight dislocations of opposite sign, joined by a ribbon of intrinsic stacking fault. Each lies 18 Å from the nearest other, and the cell was strained to cancel its mean stress, except along the line. The two cores are chemically unlike, and can carry opposite charges, which shifts each one's electrostatic potential. One dislocation takes the defect.", "method": "Plane-wave PAW DFT in our DFT code, at 0 K, with no vibrations or spin–orbit coupling. Every run has a cutoff of 330 eV (the middle of its fade, and below the program's default for many elements) and Gaussian smearing of 0.01 eV. r²SCAN relaxed the structures, at its own lattice. The values in HSE06 and a dielectric-dependent r²SCAN hybrid (18.4% exact exchange, which is 1/ε∞ in r²SCAN) are single points on those. Each supercell's energy follows our DFT code's search for lower electronic states, magnetic ones included. The reference is a perfect supercell of 576 atoms with the same length along the line. Forces are under 0.02 eV/Å, at the k-point (¼, ¼, ¼). Charged cells have Kumagai and Oba's correction, with r²SCAN's static permittivity (a mean of 8.5), and the two cells are aligned by the potential at the atoms farthest from the cores. A charge counts only where our own test finds its carriers bound to the defect, and not spread through the cell or along a core. A carrier that only a hybrid's own relaxation would trap is missed.", "search": "At the core the learned potential PET-MAD made 56 relaxations, from unlike sites and from random leaps. At each charge of the main search another learned potential relaxed 36 starts. DFT relaxed 22 structures: the lowest of those and some sites picked for their strain or bonding, and at other charges its own lowest and some with a bond opened. The perfect crystal was searched likewise, with 3 in DFT.", "known_errors": "This kind of calculation missed its small check against measurements. In Si, r²SCAN binds neutral O 44% and neutral B 90% more strongly than measured, and neutral Au 53% more weakly, though measurements average over sites. A weaker check of sites, mostly against images of nitride alloys, passed with 9 of 10: in eight cases in GaN, AlN and diamond (four from one experiment) r²SCAN puts the solute on the observed side of the core, as its size alone would, and in GaN it picks the dislocation that gathers more Al, but not the one that gathers more Mg. Binding energies in other hosts, and the charge levels, are unchecked. In 15 repeats, a cell with 1.8 times the atoms changed r²SCAN's binding by 0.025 eV (3%) on average, and by up to 0.08 eV (20%) for a charged dopant in GaAs. In 5, a longer line changed it by 0.016 eV (1%) on average. In 29 random cases, two searches from different seeds, one twice as wide and neither with exchanges of atoms, gave main values within 0.05 eV in 25. For a vacancy and an interstitial in SiC they differed by 0.6 and 0.7 eV (19 and 66%). In 6 cases the energy at some charge differed by over 0.1 eV, so the other charges and the levels are less sure. On 67 bindings in 14 semiconductors, r²SCAN in VASP differed by 0.024 eV (2%) on average, and at most by 0.18 eV (43%), for Cu in InP. That leaves out five in which VASP ended in another spin state, and those in which it gave no value. In 58 tests of r²SCAN, PBEsol and RPBE on small cells, these settings gave forces within 0.5% of those at 600 eV with the default cores.", "charge": {"at_the_core": 0, "in_the_perfect_crystal": 0}, "binding_energy_eV": {"r²SCAN": 0.19, "HSE06": 0.22, "dielectric-dependent r²SCAN hybrid": 0.19}, "by_charge": {"+3": {"r²SCAN at the core": "4 S at 2.42–2.49 Å, 1.0 μB, but not stable while the clean core is neutral, so the core itself may hold these carriers", "r²SCAN in the perfect crystal": "not calculated"}, "+2": {"r²SCAN at the core": "4 S at 2.42–2.61 Å, 0.0 μB", "r²SCAN in the perfect crystal": "leaves holes in a band"}, "+1": {"r²SCAN at the core": "4 S at 2.41–2.54 Å, 1.0 μB", "r²SCAN in the perfect crystal": "not calculated"}, "0": {"r²SCAN at the core": "5 S at 2.36–2.88 Å, 0.0 μB", "r²SCAN in the perfect crystal": "4 S at 2.42 Å, 0.0 μB", "binding_eV": {"r²SCAN": 0.19, "HSE06": 0.22}}, "−2": {"r²SCAN at the core": "changes the other dislocation's bonds, probably by passing carriers to it", "r²SCAN in the perfect crystal": "leaves electrons in a band"}}, "charge_levels": {"about": "Transitions between the charges that count, in eV above the perfect crystal's valence edge, so with no shallow, hydrogen-like ones. HSE06 has only the charges that r²SCAN makes stable in or near its gap, at the core or in the crystal. The core's are given only within the window in which the clean core stays neutral, as judged by the clean array's bands and by opening or forming a bond to trap two carriers, with like trials of one.", "r²SCAN": {"crystal's_gap": 2.71, "in_the_perfect_crystal": "none found", "window": [0.99, 2.47], "at_the_core": "none found", "binding_eV_with_the_Fermi_level_at_the_window's_ends": [0.19, 0.19]}, "HSE06": {"crystal's_gap": 3.38, "in_the_perfect_crystal": "none found", "window": [1.42, 3.14], "at_the_core": {"+2/0": 1.45}, "binding_eV_with_the_Fermi_level_at_the_window's_ends": [0.22]}}, "by_place": {"about": "r²SCAN's binding at each unlike place that it relaxed, with the charge 0 there and in the perfect crystal.", "columns": ["x from the core's middle (Å)", "y", "the clean site's volume (% over the crystal's)", "nearest atoms", "binding (eV)"], "rows": [[-1.3, 0.5, 0.0, "5 S at 2.36–2.88 Å", 0.19], [-2.4, 3.6, 1.0, "4 S at 2.41–2.52 Å", 0.16], [0.9, 3.6, 4.2, "4 S at 2.41–2.48 Å", 0.15], [9.3, -8.6, 0.0, "4 S at 2.42 Å", 0.0, "between the dislocations"], [0.4, -2.4, -1.7, "4 S at 2.35–2.46 Å", -0.02]]}, "structures_in_r²SCAN": {"about": "Of the main states. Atoms are given in Å from the guest, with z along the line, and at the core y normal to {111}. The crystal's nearest neighbours are 2.33 Å apart. A Löwdin charge depends on its basis, and suits only a comparison of the two places.", "clean_core": {"period_ang": 3.81, "in_7.62_ang_of_line": {"rings_of_3_4_5_or_7_atoms": {}, "atoms_without_their_four_usual_neighbours": {"S bonded to 3 Zn": 2}}, "shortest_and_longest_bonds_ang": {"Zn–S": [2.24, 2.51]}, "least_and_greatest_bond_angle_deg": [86, 135]}, "at_the_core": {"ang_from_the_core's_middle": 1.4, "side": "away from the extra half-plane (stretched)", "clean_site's_Voronoi_volume_percent_over_the_crystal's": 0.0, "clean_site's_neighbours": {"S": 4}, "nearest_atoms": "5 S at 2.36–2.88 Å", "ang_off_its_site": 0.36, "host_atoms_that_moved_over_0.3_bonds": 0, "Lowdin_charge_e": 1.46, "moment_added_to_the_cell_muB": 0.0, "atoms": ["Mg 0.00 0.00 0.00", "S 1.66 -0.78 -1.48", "S -1.64 -0.64 1.66", "S 0.00 2.49 0.04", "S -1.48 -0.61 -2.22", "S 1.50 -0.70 2.36", "Zn 1.71 -2.95 -0.91", "Zn -0.27 0.08 3.59", "Zn -1.60 -2.93 1.35", "S -0.50 -3.74 -0.58", "Zn -1.14 3.20 -1.90", "Zn 2.24 3.19 0.23", "Zn 3.70 0.10 -1.31", "Zn -1.15 3.23 1.91", "Zn -0.19 0.07 -4.01", "Zn -3.72 0.21 1.56", "Zn -1.56 -2.90 -2.47"]}, "in_the_perfect_crystal": {"nearest_atoms": "4 S at 2.42 Å", "ang_off_its_site": 0.0, "host_atoms_that_moved_over_0.3_bonds": 0, "Lowdin_charge_e": 1.45, "moment_added_to_the_cell_muB": 0.0, "relaxation_volume_from_the_cell's_pressure_ang3": 5.9, "atoms": ["Mg 0.00 0.00 0.00", "S 1.14 -0.81 -1.97", "S 1.14 -0.81 1.97", "S 0.00 2.42 0.00", "S -2.28 -0.81 0.00", "Zn 0.00 0.00 -3.83", "Zn 0.00 0.00 3.84", "Zn -3.33 0.00 -1.92", "Zn -2.22 -3.13 0.00", "Zn -1.11 3.14 -1.92", "Zn -3.33 0.00 1.92", "Zn -1.11 3.14 1.92", "Zn 2.22 3.14 0.00", "Zn 1.11 -3.13 -1.92", "Zn 1.11 -3.13 1.92", "Zn 3.33 0.00 -1.92", "Zn 3.33 0.00 1.92"]}}, "run_times": ["r²SCAN relaxation of the host alone in the dipole's cell, with a search for lower electronic states, in our DFT code (576 atoms): 43 s on one H100.", "a search of a defect's sites and shapes, with the learned potential PET-MAD, 2 runs (576 atoms): 217 to 308 s each on 16 vCPUs (AMD EPYC).", "r²SCAN relaxation of the defect in the dipole's cell, with a search for lower electronic states, in our DFT code, 22 runs (576 atoms): 43 to 304 s each on one H100.", "relaxations with a learned potential, and not DFT, 8 runs (576 atoms): 5 to 17 s each on one shared H100.", "r²SCAN relaxation of the host after the guest has left, in the dipole's cell, with a search for lower electronic states, in our DFT code, 5 runs (576 atoms): 44 to 64 s each on one H100.", "HSE06 single point of the defect in the dipole's cell, with a search for lower electronic states, in our DFT code, 4 runs (576 atoms): 95 to 102 s each on one H100.", "HSE06 single point of the host alone in the dipole's cell, with a search for lower electronic states, in our DFT code (576 atoms): 93 s on one H100.", "r²SCAN relaxation of carriers that the clean core traps, in the dipole's cell, with a search for lower electronic states, in our DFT code, 7 runs (576 atoms): 48 to 412 s each on one H100.", "HSE06 single point of carriers that the clean core traps, in the dipole's cell, with a search for lower electronic states, in our DFT code, 3 runs (576 atoms): 89 to 92 s each on one H100.", "dielectric-dependent r²SCAN hybrid single point of the defect in the dipole's cell, with a search for lower electronic states, in our DFT code (576 atoms): 124 s on one H100.", "dielectric-dependent r²SCAN hybrid single point of the host alone in the dipole's cell, with a search for lower electronic states, in our DFT code (576 atoms): 127 s on one H100.", "r²SCAN relaxation of the host alone in the perfect supercell, with a search for lower electronic states, in our DFT code (576 atoms): 36 s on one H100.", "r²SCAN relaxation of the defect in the perfect supercell, with a search for lower electronic states, in our DFT code, 3 runs (576 atoms): 46 to 49 s each on one H100.", "HSE06 single point of the defect in the perfect supercell, with a search for lower electronic states, in our DFT code (576 atoms): 96 s on one H100.", "HSE06 single point of the host alone in the perfect supercell, with a search for lower electronic states, in our DFT code (576 atoms): 92 s on one H100.", "dielectric-dependent r²SCAN hybrid single point of the defect in the perfect supercell, with a search for lower electronic states, in our DFT code (576 atoms): 126 s on one H100.", "dielectric-dependent r²SCAN hybrid single point of the host alone in the perfect supercell, with a search for lower electronic states, in our DFT code (576 atoms): 130 s on one H100."]}